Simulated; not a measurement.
{"formula": "FeTiMoO6", "space_group": "P4_2nm", "property": "orbital make-up of the electronic states", "method": {"name": "r²SCAN+U (U = 2.5 eV on Fe, 1.4 eV on Ti and 2.7 eV on Mo), with Löwdin's projections of the states", "program": "our DFT code", "known_error": "In our tests on eleven compounds of Cr to Ni, VASP's U, which acts on other orbitals than our DFT code's, gave the d states 1 to 9 points more of the valence edge, in one made the lowest empty state another band's, and moved the d states' centre up by up to 0.4 eV and the anion's p down by up to 0.6 in the five where those were compared, while another choice of orbitals often changes a share by 10 to 60% of itself."}, "notes": ["Our DFT code projects the states on free atoms' orbitals, made orthogonal by Löwdin's method, and our own script averages over energy, so counts and shares are approximate.", "A shell's centre is the mean energy of the middle 80% of its filled states, over all its element's atoms, and its marks are the means around their 10% and 90% points. Its count includes its share of the bonds, so a formally empty shell has one too.", "What a shell has below the lowest energy that is counted, as in the 2s bands of N, O and F, is left out, so its count can be short.", "Energies are from the valence-band top, and states are counted down to −12 eV. A shell may have gaps between its marks, so its centre is a mean and needn't be a level. Weight in a distant band can pull a mark far out, and the centre too.", "The U lowers the filled states of the shell that it acts on and raises the empty ones, so these figures depend on its size.", "The shares of the highest filled and the lowest empty state are means over any states that are degenerate with them. Those within 0.3 eV can differ, since a flatter band nearby can outweigh that state.", "The rest of the states lies in shells that aren't named, such as most elements' outer s, or in no orbital, as between the atoms. Most metals' empty p shells aren't projected on, so their neighbours' counts and shares take in part of that weight.", "The remaining notes are on the crystal's structure and ground state.", "In our tests on oxides, the gap in r²SCAN with a U missed measured ones by 0.5 eV on average, and was about as often too wide as too narrow.", "r²SCAN+U can choose the wrong magnetic order, or give one to a crystal that really has none."], "caution": "The crystal's structure or ground state is in some doubt; see the notes after the results.", "values": {"filled_shells": {"Fe 3d": {"electrons_per_atom": 6.1, "centre_eV": -3.74, "lower_mark_eV": -6.3, "upper_mark_eV": -0.4}, "Ti 3d": {"electrons_per_atom": 1.9, "centre_eV": -4.65, "lower_mark_eV": -6.7, "upper_mark_eV": -2.3}, "Mo 4d": {"electrons_per_atom": 3.3, "centre_eV": -5.71, "lower_mark_eV": -7.0, "upper_mark_eV": -2.9}, "O 2p": {"electrons_per_atom": 4.9, "centre_eV": -3.97, "lower_mark_eV": -6.5, "upper_mark_eV": -1.8}}, "shares_within_0.3_eV_of_the_valence_band_top_percent": {"Fe 3d": 79, "O 2p": 10, "Mo 4d": 6, "Ti 3d": 3, "the rest": 2}, "shares_within_0.3_eV_of_the_conduction_band_bottom_percent": {"Mo 4d": 51, "Ti 3d": 25, "O 2p": 17, "Fe 3d": 5, "the rest": 3}, "shares_of_the_highest_filled_state_percent": {"Fe 3d": 79, "O 2p": 12, "Mo 4d": 5, "Ti 3d": 3, "the rest": 1}, "shares_of_the_lowest_empty_state_percent": {"Mo 4d": 51, "Ti 3d": 33, "O 2p": 11, "Fe 3d": 3, "the rest": 2}}, "structure": {"cell": {"a": 4.687, "c": 8.9}, "sites": [["Fe", "2a", 0, 0, 0], ["Ti", "2a", 0, 0, 0.3346], ["Mo", "2a", 0, 0, 0.6735], ["O", "4c", 0.1877, 0.1877, 0.5037], ["O", "4c", 0.2077, 0.2077, 0.8184], ["O", "4c", 0.211, 0.211, 0.1786]], "relaxed_in": "r²SCAN+U (U = 2.5 eV on Fe, 1.4 eV on Ti and 2.7 eV on Mo)", "starting_structure": "a calculated one from the Alexandria database"}, "ground_state": {"method": "r²SCAN+U", "program": "our DFT code", "energy_above_hull_meV_per_atom": 63, "magnetic_order": "antiferromagnetic"}, "notes_on_the_results": {"notes": ["The remaining notes are on the crystal's structure and ground state.", "The electrons with a U may settle in several states, and this is the lowest that a search found in this cell."]}, "run_times": {"this_property": ["Our DFT code, r²SCAN+U single point with density of states (36 atoms, 72 k-points, 504-point k-mesh for the density of states, spin-polarised): 7.5 min on 16 vCPUs (Intel Xeon)."]}}